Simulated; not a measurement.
{"title": "an adsorbed WI taking I from the terrace, and leaving as WI₂, on W(110) with 4 I on the cell's terrace", "sort": "a metal adatom's uptake of a ligand, and its desorption", "process": "chemical etching, by neutral molecules or atoms in a vacuum, with no ions, light or solvent", "equation": "*WI + *I → WI₂(g)", "notation": "A star marks an atom or group that is bound to the metal, and (g) one molecule in the gas. The adatom is written with every ligand that touches it, whether or not that also touches the terrace.", "surface": "W(110), with one W adatom as *WI, and 4 further I on the terrace in each cell (3.5 per nm²). A learned potential relaxed 240 arrangements, and DFT 3 of the lowest that have just those ligands on the adatom, a further I near it and a whole terrace. The lowest that kept those ligands and the terrace in DFT began the search for paths. But the energies count from a form that r²SCAN+rVV10 puts about 0.14 eV lower. It came from a later check, which compared the minima that DFT had already met with any new ones that a learned potential proposed and DFT relaxed, with the further I at any distance. Another may be lower still.", "series": [{"series": "A metal's adatom takes a ligand from the terrace and desorbs (the element that it takes: I; the atoms of that element that it already has: 1; its other ligands, which are O atoms: 0; the atoms of that element on the cell's terrace: 4)", "what_changes": "the metal and its face", "here": "W on W(110)"}, {"series": "A metal's adatom takes a ligand from the terrace and desorbs (the metal and its face: W on W(110); the atoms of that element that it already has: 1; its other ligands, which are O atoms: 0; the atoms of that element on the cell's terrace: 4)", "what_changes": "the element that it takes", "here": "I"}, {"series": "A metal's adatom takes a ligand from the terrace and desorbs (the metal and its face: W on W(110); the element that it takes: I; its other ligands, which are O atoms: 0; the atoms of that element on the cell's terrace: 4)", "what_changes": "the atoms of that element that it already has", "here": 1}, {"series": "A metal's adatom takes a ligand from the terrace and desorbs (the metal and its face: W on W(110); the element that it takes: I; the atoms of that element that it already has: 1; its other ligands, which are O atoms: 0)", "what_changes": "the atoms of that element on the cell's terrace", "here": 4}], "method": {"slab": "The slab was cut from the bulk crystal, with 4 atomic layers. The lowest 2 are held at the bulk's places. For this record DFT relaxed all but the 32 held atoms of the slab's 70 (W₆₅I₅), in a periodic cell of 10.95 by 10.95 Å at 109° (1.13 nm²) that is 22.5 Å high.", "dft": "Plane-wave PAW DFT, with a cutoff of 510 eV (around which the plane waves fade out), a 3×3 mesh of k-points centred on Γ, Gaussian smearing of 0.2 eV and a dipole correction. Each gas is one molecule in a box, at the same cutoff. Structures were converged on r²SCAN+rVV10's own forces, to 0.03 eV/Å unless a doubt says otherwise, by our optimiser, in which a learned potential only chooses the next point. Each energy is then a single point with a search for lower electronic states, magnetic ones included. The values in rev-vdW-DF2 and RPBE are such single points on r²SCAN+rVV10's structures, and not those methods' own minima or saddles. RPBE has no dispersion term, so can put a state that dispersion binds, as it does a large adsorbed molecule, far too high.", "search": "Paths were searched with the potential PET-MAD (PET-MAD-S 1.6, learned from r²SCAN without spin), with D3(BJ) added. From 6 choices of reacting atoms it relaxed 384 poses with the bonds half made, tried to climb from 15 of them to saddles, and drove the bonds from 40 other starts, and found 47 paths, repeats included. The choices were of these sorts: with I pulled along the terrace; with I pulled off the terrace. 5 of the lowest paths were then tried in DFT. Each saddle has a negative curvature in DFT, and was followed down on both sides. A lower path, or another reaction altogether, may exist. Beside those counts, a second search from 50 new starts, with another learned potential, offered DFT two further paths. The path from those searches leaves out a move of over 1 Å on the terrace. So a learned potential tried 256 hops, turns and uptakes, in search of a whole route, with any minima that the terrace's symmetry or an exchange of like atoms relates taken as one. DFT sized 1 route, by a few steps of relaxation at new minima, and across the proposed modes of new saddles. The record gives the best that DFT then followed, with each saddle converged and followed down on both sides. Not every saddle's vibrations were calculated, and at those without, only a few directions were tested for a second negative curvature.", "zero_point_terms": "They are harmonic, from the vibrations of 8 atoms at and around the reacting bonds, with all the others held.", "warnings": "The optimiser's points go through the program's interface for dynamics, which can warn of a trajectory's energy whenever the search jumps to an unrelated structure. A real change of electronic state at a given structure shows against its single point, and is then listed as a doubt."}, "known_errors": ["This sort of step hasn't been checked against measurements. In a related check of 14 measured bonds of H, O, Cl and I atoms to metals, r²SCAN+rVV10 overbound by a mean 12% (28% in the four with a halogen), where RPBE erred by 5%.", "In 25 such steps whose site and path were searched again, from other seeds and harder, the barrier moved by a mean 0.09 eV (16%). It fell by 0.1 to 0.2 eV in four, and rose by 0.1 to 0.5 eV in six. ", "Energies are electronic ones, extrapolated to no smearing, with no zero-point, thermal or entropy terms and no spin–orbit coupling. They hold for this slab and coverage, and the slab's size wasn't varied for this case.", "The adatom stands for one that a step edge, an ion or earlier etching has supplied, and the cost of making it isn't included. Real metals often etch through a thicker reacted layer, or as dimers and trimers, which weren't calculated."], "doubts": ["The leaving molecule has an open shell, for which semilocal DFT without spin–orbit coupling is less sure. That bears only on the energies to the gas.", "Some of these results are doubtful; see the notes after them."], "reacting_bonds": {"mechanism_searched": "The adatom binds one more I, which may also stay bound to the terrace. The path ends at the adsorbed WI₂, if that has a minimum, and the desorption is then given only as an energy.", "bonds_to_form": ["W65–I67"], "bonds_free_to_break_or_stay": ["W58–I67", "W62–I67", "W63–I67"]}, "outcome": "4 saddles were found on the path. The step's largest rise is from the path's end to the products apart. At the path's end the new ligand is on 1 terrace atom.", "values": [{"quantity": "barrier", "definition": "The energy of saddle 4 less that of the surface before the step. It's the path's largest rise from a minimum to a later saddle. Each method takes its own largest such value, among the sound states that it calculated, so in rev-vdW-DF2 it's from the surface before the step to saddle 3.", "eV": {"r²SCAN+rVV10": 0.26, "rev-vdW-DF2": 0.25, "RPBE": 0.44}, "agreement": "The slab's 2 methods with dispersion span 0.01 eV, or 4% of r²SCAN+rVV10's value.", "zero_point_term_to_add_eV": {"r²SCAN+rVV10": -0.01}}, {"quantity": "reverse barrier", "definition": "The energy of saddle 4 less that of the path's end. It's the largest such rise on the way back from the path's end, from a minimum that has the new bond, and before any clearly lower one that lacks it. Each method takes its own largest such value, among the sound states that it calculated, so in rev-vdW-DF2 it's from the path's end to saddle 3.", "eV": {"r²SCAN+rVV10": 0.3, "rev-vdW-DF2": 0.34, "RPBE": 0.37}, "agreement": "The slab's 2 methods with dispersion span 0.04 eV, or 13% of r²SCAN+rVV10's value.", "zero_point_term_to_add_eV": {"r²SCAN+rVV10": -0.01}}, {"quantity": "largest rise", "definition": "Each method's own largest rise from one state to a later one, between the reactants and the products, among the states that it calculated. In r²SCAN+rVV10 it's from the path's end to the products apart.", "eV": {"r²SCAN+rVV10": 7.48, "rev-vdW-DF2": 7.59, "RPBE": 5.8}, "agreement": "The slab's 2 methods with dispersion span 0.11 eV, or 1% of r²SCAN+rVV10's value.", "zero_point_term_to_add_eV": {"r²SCAN+rVV10": -0.03}}, {"quantity": "reaction energy", "definition": "The energy of the products apart less that of the surface before the step. It's negative where the step releases energy. The surface after is the lowest of 3 relaxed forms.", "eV": {"r²SCAN+rVV10": 7.45, "rev-vdW-DF2": 7.5, "RPBE": 5.8}, "agreement": "The slab's 2 methods with dispersion agree on the sign, and span 0.05 eV, or 1% of r²SCAN+rVV10's value. RPBE, without dispersion, has the same sign as r²SCAN+rVV10.", "zero_point_term_to_add_eV": {"r²SCAN+rVV10": -0.03}}, {"quantity": "reaction energy before anything leaves", "definition": "The energy of the path's end less that of the surface before the step. The path's end may not be the adsorbed product's lowest form.", "eV": {"r²SCAN+rVV10": -0.04, "rev-vdW-DF2": -0.09, "RPBE": 0.07}, "agreement": "The slab's 2 methods with dispersion agree on the sign, and span 0.05 eV. RPBE, without dispersion, has the opposite sign to r²SCAN+rVV10.", "zero_point_term_to_add_eV": {"r²SCAN+rVV10": 0.0}}, {"quantity": "desorption energy of what leaves", "definition": "The energy of the products apart less that of the path's end. It includes the surface's relaxation afterwards, and no barrier to it was searched for. The path's end may not be the adsorbed product's lowest form.", "eV": {"r²SCAN+rVV10": 7.48, "rev-vdW-DF2": 7.59, "RPBE": 5.73}, "agreement": "The slab's 2 methods with dispersion agree on the sign, and span 0.11 eV, or 1% of r²SCAN+rVV10's value. RPBE, without dispersion, has the same sign as r²SCAN+rVV10.", "zero_point_term_to_add_eV": {"r²SCAN+rVV10": -0.03}}], "rate_constants": {"about": "log₁₀ of rates in s⁻¹ over one saddle at one site, by harmonic transition-state theory. Each takes its method's energies, and r²SCAN+rVV10's quantum vibrations of the atoms that the zero-point terms cover, with those under 50 cm⁻¹ raised to that. The spread is that of the methods with dispersion. It isn't the whole error, since tunnelling, other paths, anharmonic motion and the other atoms' entropy are left out. None is given where a barrier is too low for the theory, or from a molecule that the method binds by under 3kT. They haven't been checked against measurements, and aren't rates of growth or etching.", "tables": [{"of": "From the surface before the step over saddle 4. The products lie above this saddle, so the whole step can be far slower. In rev-vdW-DF2 another of the path's rises is larger, so there the step can be slower than this.", "rates": [{"celsius": 25, "log10_per_second": {"r²SCAN+rVV10": 8.2, "rev-vdW-DF2": 9.5, "RPBE": 5.2}, "spread_in_decades": 1.3}, {"celsius": 250, "log10_per_second": {"r²SCAN+rVV10": 10.1, "rev-vdW-DF2": 10.9, "RPBE": 8.4}, "spread_in_decades": 0.8}, {"celsius": 600, "log10_per_second": {"r²SCAN+rVV10": 11.1, "rev-vdW-DF2": 11.6, "RPBE": 10.1}, "spread_in_decades": 0.5}]}, {"of": "Backwards from the path's end over saddle 4. In rev-vdW-DF2 another of the path's rises is larger, so there the step can be slower than this.", "rates": [{"celsius": 25, "log10_per_second": {"r²SCAN+rVV10": 7.4, "rev-vdW-DF2": 8.0, "RPBE": 6.2}, "spread_in_decades": 0.6}, {"celsius": 250, "log10_per_second": {"r²SCAN+rVV10": 9.6, "rev-vdW-DF2": 9.9, "RPBE": 8.9}, "spread_in_decades": 0.3}, {"celsius": 600, "log10_per_second": {"r²SCAN+rVV10": 10.8, "rev-vdW-DF2": 11.0, "RPBE": 10.4}, "spread_in_decades": 0.2}]}]}, "notes": ["In the surface after the step the other adsorbed I atoms are in the lowest arrangement that was relaxed for this record, so the energies to the gas include their rearranging.", "A separate search found no form of the adsorbed product that lies more than 0.05 eV below the path's end in r²SCAN+rVV10.", "rev-vdW-DF2's values are less sure, since the program warned of the surface before the step, saddle 1 and saddle 2 (density in vacuum).", "RPBE's values are less sure, since the program warned of the surface before the step, saddle 1 and saddle 2 (density in vacuum)."], "states": {"about": "All of these are r²SCAN+rVV10's, unless a key names another method. An atom's number is its place in the cell, and a bonded neighbour is any atom within about 1.3 times the sum of the covalent radii, which at a saddle can be a mere contact. Energies count from the surface before the step, with any arriving gas far away. An imaginary wavenumber is from DFT's curvature along a direction that the optimiser's model gave, so its size is a lower limit. Atoms' moments are Hirshfeld's. Where a molecule has no bound empty level, its LUMO is a state of its box. A d band's centre is taken from 10 eV below the Fermi level to 5 eV above. The dipole is the whole cell's, and is positive where its positive end is on top.", "in_order": [{"state": "the surface before the step", "is": "a minimum", "energy_eV": 0.0, "lengths_Å": {"W65–I67": 3.92, "W58–I67": 2.85, "W62–I67": 2.81, "W63–I67": 2.88}, "bonded_neighbours_Å": {"W58": "10 W at 2.67 to 3.20, I67 2.85", "W62": "11 W at 2.69 to 3.25, I67 2.81", "W63": "10 W at 2.68 to 3.15, I67 2.88", "W65": "W50 2.49, W61 2.49, W49 2.77, W62 2.77, I66 2.67", "I67": "W62 2.81, W58 2.85, W63 2.88"}, "bader_charges_e": {"W58": 0.03, "W62": 0.2, "W63": 0.09, "W65": 0.23, "I67": -0.39}, "work_function_eV": 4.64, "d_band_centres_from_the_fermi_level_eV": {"W58": -0.3, "W62": -0.32, "W63": -0.34, "W65": 0.17}, "dipole_e_Å": 0.27}, {"state": "the path's start", "is": "a minimum", "energy_eV": 0.0, "lengths_Å": {"W65–I67": 3.92, "W58–I67": 2.85, "W62–I67": 2.81, "W63–I67": 2.88}}, {"state": "saddle 1", "is": "a saddle", "energy_eV": 0.2, "lengths_Å": {"W65–I67": 3.97, "W58–I67": 2.83, "W62–I67": 2.82, "W63–I67": 2.86}, "angles_deg": {"W58–I67–W65": 96, "W62–I67–W65": 44, "W63–I67–W65": 95}, "imaginary_wavenumber_per_cm": 31, "bonded_neighbours_Å": {"W58": "10 W at 2.66 to 3.21, I67 2.83", "W62": "11 W at 2.69 to 3.26, I67 2.82", "W63": "10 W at 2.68 to 3.15, I67 2.86", "W65": "W61 2.47, W50 2.51, W62 2.77, W49 2.78, I66 2.67", "I67": "W62 2.82, W58 2.83, W63 2.86"}, "bader_charges_e": {"W58": 0.03, "W62": 0.21, "W63": 0.08, "W65": 0.24, "I67": -0.38}, "work_function_eV": 4.71, "dipole_e_Å": 0.23, "other_bonds_since_the_reactants": "W52–I70 parted"}, {"state": "intermediate 1", "is": "a minimum", "energy_eV": 0.05, "lengths_Å": {"W65–I67": 3.99, "W58–I67": 2.84, "W62–I67": 2.82, "W63–I67": 2.86}, "other_bonds_since_the_reactants": "W54–I70 formed, and W52–I70 parted"}, {"state": "saddle 2", "is": "a saddle", "energy_eV": 0.18, "lengths_Å": {"W65–I67": 4.0, "W58–I67": 2.86, "W62–I67": 2.81, "W63–I67": 2.86}, "angles_deg": {"W58–I67–W65": 96, "W62–I67–W65": 45, "W63–I67–W65": 96}, "imaginary_wavenumber_per_cm": 37, "bonded_neighbours_Å": {"W58": "10 W at 2.66 to 3.21, I67 2.86", "W62": "11 W at 2.67 to 3.26, I67 2.81", "W63": "10 W at 2.68 to 3.15, I67 2.86", "W65": "W61 2.49, W50 2.50, W49 2.73, W62 2.83, I66 2.66", "I67": "W62 2.81, W63 2.86, W58 2.86"}, "bader_charges_e": {"W58": 0.06, "W62": 0.22, "W63": 0.09, "W65": 0.21, "I67": -0.39}, "work_function_eV": 4.68, "dipole_e_Å": 0.25, "other_bonds_since_the_reactants": "W54–I70 formed, and W49–I70 and W52–I70 parted"}, {"state": "intermediate 2", "is": "a minimum", "energy_eV": 0.02, "lengths_Å": {"W65–I67": 4.01, "W58–I67": 2.93, "W62–I67": 2.79, "W63–I67": 2.81}, "other_bonds_since_the_reactants": "W54–I70 and W58–I70 formed, and W49–I70 and W52–I70 parted"}, {"state": "saddle 3", "is": "a saddle", "energy_eV": 0.24, "lengths_Å": {"W65–I67": 4.06, "W58–I67": 2.93, "W62–I67": 2.79, "W63–I67": 2.8}, "angles_deg": {"W58–I67–W65": 96, "W62–I67–W65": 47, "W63–I67–W65": 99}, "imaginary_wavenumber_per_cm": 41, "bonded_neighbours_Å": {"W58": "10 W at 2.73 to 3.24, I70 2.90, I67 2.93", "W62": "11 W at 2.67 to 3.24, I67 2.79", "W63": "10 W at 2.68 to 3.14, I67 2.80", "W65": "W61 2.46, W50 2.48, W49 2.63, W62 2.96, I66 2.72", "I67": "W62 2.79, W63 2.80, W58 2.93"}, "bader_charges_e": {"W58": 0.1, "W62": 0.19, "W63": 0.1, "W65": 0.1, "I67": -0.4}, "work_function_eV": 4.24, "dipole_e_Å": 0.52, "other_bonds_since_the_reactants": "W54–I70 and W58–I70 formed, and W49–I70 and W52–I70 parted"}, {"state": "intermediate 3", "is": "a minimum", "energy_eV": 0.16, "lengths_Å": {"W65–I67": 4.05, "W58–I67": 2.95, "W62–I67": 2.79, "W63–I67": 2.81}, "other_bonds_since_the_reactants": "W49–I66, W54–I70 and W58–I70 formed, and W49–I70 and W52–I70 parted"}, {"state": "saddle 4", "is": "a saddle", "energy_eV": 0.26, "lengths_Å": {"W65–I67": 3.51, "W58–I67": 3.6, "W62–I67": 2.83, "W63–I67": 2.9}, "angles_deg": {"W58–I67–W65": 92, "W62–I67–W65": 52, "W63–I67–W65": 104}, "imaginary_wavenumber_per_cm": 26, "bonded_neighbours_Å": {"W58": "10 W at 2.68 to 3.21, I70 2.84", "W62": "11 W at 2.70 to 3.20, I67 2.83", "W63": "10 W at 2.71 to 3.18, I67 2.90", "W65": "W50 2.45, W61 2.46, W49 2.77, W62 2.87, I66 2.78", "I67": "W62 2.83, W63 2.90"}, "bader_charges_e": {"W58": 0.07, "W62": 0.19, "W63": 0.12, "W65": 0.08, "I67": -0.45}, "work_function_eV": 4.13, "dipole_e_Å": 0.59, "other_bonds_since_the_reactants": "W49–I66, W54–I70 and W58–I70 formed, and W49–I70 and W52–I70 parted"}, {"state": "the path's end", "is": "a minimum", "energy_eV": -0.04, "lengths_Å": {"W65–I67": 2.7, "W58–I67": 3.98, "W62–I67": 2.93, "W63–I67": 3.86}, "bonded_neighbours_Å": {"W58": "10 W at 2.68 to 3.21, I70 2.82", "W62": "11 W at 2.70 to 3.18, I67 2.93", "W63": "10 W at 2.67 to 3.16", "W65": "W50 2.50, W61 2.50, W62 2.92, W49 2.93, I67 2.70, I66 2.70", "I67": "W65 2.70, W62 2.93"}, "bader_charges_e": {"W58": 0.06, "W62": 0.19, "W63": 0.02, "W65": 0.27, "I67": -0.44}, "work_function_eV": 4.13, "dipole_e_Å": 0.59, "other_bonds_since_the_reactants": "W49–I66, W54–I70 and W58–I70 formed, and W49–I70 and W52–I70 parted"}, {"state": "the surface after the step", "is": "a minimum", "bonded_neighbours_Å": {"W58": "10 W at 2.65 to 3.14", "W62": "10 W at 2.68 to 3.15", "W63": "10 W at 2.68 to 3.18, I69 2.83"}, "bader_charges_e": {"W58": -0.02, "W62": -0.04, "W63": 0.1}, "work_function_eV": 4.2, "dipole_e_Å": 0.55}, {"state": "the leaving gas", "is": "a molecule of WI₂", "lengths_Å": {"W65–I67": 2.59}, "bonded_neighbours_Å": {"W65": "I66 2.59, I67 2.59", "I67": "W65 2.59"}, "bader_charges_e": {"W65": 0.83, "I67": -0.42}, "moments_muB": {"molecule": 4.0, "W65": 3.8}, "homo_lumo_gap_eV": {"r²SCAN+rVV10": 0.78}}]}, "structures": {"about": "Positions in Å of the reacting groups and the atoms that hold them, with the vacuum along +z. The minima and saddles are r²SCAN+rVV10's. The slab is periodic in its plane, so two bonded atoms may be printed a cell apart.", "the path's start": "W49 3.58 5.22 12.77; W50 2.77 7.78 12.63; W58 -2.74 7.77 12.65; W61 0.88 5.13 12.63; W62 0.07 7.69 12.77; W63 -0.87 10.31 12.65; W65 1.83 6.45 14.51; I66 1.83 6.46 17.18; I67 -1.36 8.68 14.98", "saddle 1": "W49 3.60 5.19 12.77; W50 2.77 7.78 12.63; W58 -2.72 7.77 12.65; W61 0.89 5.14 12.62; W62 0.07 7.69 12.78; W63 -0.87 10.31 12.66; W65 1.82 6.42 14.51; I66 1.39 6.20 17.14; I67 -1.40 8.70 14.97", "saddle 2": "W49 3.60 5.17 12.74; W50 2.77 7.77 12.62; W58 -2.71 7.76 12.65; W61 0.88 5.13 12.62; W62 0.08 7.67 12.77; W63 -0.87 10.31 12.67; W65 1.90 6.39 14.50; I66 1.85 6.23 17.16; I67 -1.33 8.69 14.98", "saddle 3": "W49 3.61 5.16 12.77; W50 2.76 7.76 12.65; W58 -2.70 7.78 12.74; W61 0.88 5.15 12.63; W62 0.06 7.69 12.75; W63 -0.87 10.31 12.65; W65 2.00 6.29 14.50; I66 3.50 4.76 16.18; I67 -1.14 8.81 15.00", "saddle 4": "W49 3.62 5.15 12.79; W50 2.76 7.74 12.64; W58 -2.72 7.76 12.65; W61 0.89 5.16 12.64; W62 0.01 7.71 12.73; W63 -0.88 10.29 12.71; W65 1.86 6.43 14.50; I66 3.68 4.68 15.68; I67 -0.51 8.92 15.23", "the path's end": "W49 3.64 5.14 12.73; W50 2.75 7.73 12.67; W58 -2.71 7.76 12.64; W61 0.89 5.17 12.67; W62 0.00 7.75 12.74; W63 -0.88 10.30 12.64; W65 1.82 6.44 14.61; I66 3.66 4.76 15.65; I67 -0.13 8.00 15.65"}, "notes_on_the_results": {"doubts": ["Another form of this site took a further ligand with no barrier as DFT relaxed it, and ended 0.19 eV below the one from which the first paths were sought.", "The program warned of the electronic state or energy of the surface before the step (density in vacuum).", "The program warned of the electronic state or energy of the path's start (density in vacuum).", "The program warned of the electronic state or energy of saddle 1 (density in vacuum).", "The program warned of the electronic state or energy of intermediate 1 (density in vacuum).", "The program warned of the electronic state or energy of saddle 2 (density in vacuum).", "The program warned of the electronic state or energy of intermediate 2 (density in vacuum)."]}, "run_times": ["search for an adatom's site with the learned potential PET-MAD and D3(BJ), 2 runs (70 atoms): 353 to 437 s each on 16 vCPUs (AMD EPYC).", "r²SCAN+rVV10 relaxation, with the learned potential PET-MAD choosing the steps, 13 runs (67 to 70 atoms): 167 to 867 s each on 16 vCPUs (AMD EPYC, AMD EPYC 9755, Intel Xeon).", "r²SCAN+rVV10 single point, with a search for lower electronic states, 23 runs (67 to 70 atoms): 456 to 1,657 s each on 16 vCPUs (AMD EPYC, AMD EPYC 9755, AMD EPYC 9R45, Intel Xeon, Intel Xeon 6975P-C).", "r²SCAN+rVV10 relaxations of a molecule in the DFT code, from several shapes and spins (3 atoms): 1,427 s on 8 vCPUs (Intel Xeon).", "starts for a second search with the learned potential PET-MAD and D3(BJ), 2 runs (70 atoms): 157 to 161 s each on 8 vCPUs (AMD EPYC).", "searches for saddles and their ends with a learned potential, and not DFT, 7 runs (70 atoms): 34 to 103 s each on one shared H100.", "single points on a second search's paths with the learned potential PET-MAD and D3(BJ), 2 runs (70 atoms): 38 s each on 4 vCPUs (AMD EPYC).", "search for the step's paths with the learned potential PET-MAD and D3(BJ), 2 runs (70 atoms): 607 to 1,446 s each on 16 vCPUs (AMD EPYC).", "r²SCAN+rVV10 search for saddles and their ends in the DFT code, with the learned potential PET-MAD choosing the steps, 2 runs (70 atoms): 6,944 to 8,114 s each on 16 vCPUs (AMD EPYC 9755, Intel Xeon).", "relaxations with the learned potential PET-MAD and D3(BJ) (67 atoms): 116 s on 8 vCPUs (Intel Xeon).", "r²SCAN+rVV10 relaxation of a molecule in the DFT code, with the learned potential PET-MAD choosing the steps, 2 runs (3 atoms): 281 to 513 s each on 8 vCPUs (Intel Xeon).", "r²SCAN+rVV10 single point of a molecule in the DFT code, with a search for lower electronic states, 2 runs (3 atoms): 77 to 93 s each on 8 vCPUs (Intel Xeon).", "rev-vdW-DF2 single point of a molecule in the DFT code, with a search for lower electronic states (3 atoms): 35 s on 8 vCPUs (Intel Xeon).", "RPBE single point of a molecule in the DFT code, with a search for lower electronic states (3 atoms): 14 s on 8 vCPUs (Intel Xeon).", "rev-vdW-DF2 single point, with a search for lower electronic states, 2 runs (70 atoms): 292 to 602 s each on 16 vCPUs (AMD EPYC, AMD EPYC 9755).", "RPBE single point, with a search for lower electronic states, 2 runs (70 atoms): 489 to 613 s each on 16 vCPUs (Intel Xeon, Intel Xeon 6975P-C).", "rev-vdW-DF2 single points on 3 structures in the DFT code, with a search for lower electronic states (70 atoms): 833 s on 16 vCPUs (AMD EPYC).", "RPBE single points on 3 structures in the DFT code, with a search for lower electronic states (70 atoms): 712 s on 16 vCPUs (AMD EPYC).", "r²SCAN+rVV10 force constants by finite differences in the DFT code, 6 runs (67 to 70 atoms): 673 to 4,127 s each on 16 vCPUs (AMD EPYC, AMD EPYC 9755, Intel Xeon, Intel Xeon 6975P-C).", "r²SCAN+rVV10 force constants by finite differences in the DFT code (3 atoms): 133 s on 8 vCPUs (Intel Xeon).", "relaxations with a learned potential, and not DFT (70 atoms): 1 s on one shared H100.", "r²SCAN+rVV10 rough relaxation of a proposed saddle across its mode in the DFT code, with the learned potential PET-MAD choosing the steps, 4 runs (70 atoms): 169 to 261 s each on 16 vCPUs (AMD EPYC 9755).", "r²SCAN+rVV10 rough relaxation of a proposed minimum in the DFT code, with the learned potential PET-MAD choosing the steps, 3 runs (70 atoms): 213 to 267 s each on 16 vCPUs (AMD EPYC 9755).", "rev-vdW-DF2 single points on 5 structures in the DFT code, with a search for lower electronic states (70 atoms): 3,205 s on 16 vCPUs (AMD EPYC 9755).", "RPBE single points on 5 structures in the DFT code, with a search for lower electronic states (70 atoms): 2,607 s on 16 vCPUs (AMD EPYC 9755)."]}